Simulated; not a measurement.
{"formula": "Cd2ZnSe3", "space_group": "Imm2", "property": "electric field gradients and quadrupole couplings", "method": {"name": "r²SCAN+rVV10", "program": "dft", "known_error": "In our tests on 74 crystals, 83 quadrupole couplings of various elements lay typically 10% from the measured ones, and within 25% four times in five, though small ones can be far off."}, "notes": ["The gradients are for atoms at rest. Vzz is the tensor's principal value of largest size. A coupling is the size of eQVzz/h, for the isotope's tabulated quadrupole moment Q (Stone, IAEA, INDC(NDS)-0833, 2021). A site's number counts its element's sites in the structure's order.", "The remaining notes are on the crystal's structure and ground state.", "The gap in r²SCAN+rVV10 is typically 20 to 30% too narrow, by our tests."], "caution": "Some of these results are doubtful; see the notes after them.", "structure": {"cell": {"a": 4.179, "b": 12.61, "c": 5.976}, "sites": [["Cd", "4d", 0, 0.3367, 0], ["Zn", "2a", 0, 0, 0.0014], ["Se", "2b", 0, 0.5, 0.7237], ["Se", "4d", 0, 0.1586, 0.7676]], "relaxed_in": "r²SCAN+rVV10", "starting_structure": "a calculated one from the Alexandria database"}, "values": {"sites": {"Cd": {"Vzz_1e21_V_per_m2": -1.35, "asymmetry": 0.14}, "Zn": {"Vzz_1e21_V_per_m2": -0.89, "asymmetry": 0.99, "isotope": "67Zn", "quadrupole_coupling_size_MHz": 2.61, "highest_NQR_line_MHz": 0.693}, "Se1": {"Vzz_1e21_V_per_m2": 2.6, "asymmetry": 0.36}, "Se2": {"Vzz_1e21_V_per_m2": -2.44, "asymmetry": 0.22}}}, "ground_state": {"method": "r²SCAN+rVV10", "program": "dft", "energy_above_hull_meV_per_atom": 8, "magnetic_order": "none"}, "notes_on_the_results": {"notes": ["Where the asymmetry is near 1, Vzz's sign and axis say little."]}, "run_times": {"this_property": ["r²SCAN+rVV10 single point with electric field gradients (6 atoms, 243 k-points): 19 s on 4 vCPUs (AMD EPYC)."]}}